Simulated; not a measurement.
{"formula": "NiCu", "space_group": "Pmma", "property": "magnetocrystalline anisotropy and orbital moments", "method": {"name": "r²SCAN with spin–orbit coupling, in the projected form, by second variation, summed by tetrahedra", "program": "dft", "known_error": "On 20 ferromagnetic metals in our tests, given their measured structures and orders, it had the measured easy direction for 16 and the anisotropy constant within a factor of two for 10, but another order can reverse its sign. r²SCAN has no unique form for spins that can tilt. On 60 random magnets with small cells, in the DFT code but with smearing, older PAW data and coarser k-meshes, the spin–orbit part in its multicollinear form, which we trust less, differed from the projected form's by a median of 21%, and had the other sign for 6. In the projected form, second variation came within 10% of self-consistent runs for 56 of the 58 of those that had both."}, "notes": ["The anisotropy is for 0 K, and includes the dipolar energy. We haven't tested the orbital moments against measurements."], "caution": "The crystal's structure or ground state is in some doubt; see the notes after the results.", "structure": {"cell": {"a": 4.08, "b": 2.485, "c": 4.315}, "sites": [["Ni", "2e", 0.25, 0, 0.1591], ["Cu", "2f", 0.25, 0.5, 0.6632]], "relaxed_in": "r²SCAN", "starting_structure": "a calculated one from the Open Quantum Materials Database"}, "values": {"anisotropy_constant_MJ_per_m3": 0.13, "anisotropy_energy_meV_per_magnetic_atom": 0.018, "easy_axis": "a", "hard_axis": "c", "direction_is_clear_of_the_k_point_error": false, "orbital_moments_μB": {"spins along a": {"Ni": 0.039}, "spins along b": {"Ni": 0.042}}}, "ground_state": {"method": "r²SCAN", "program": "dft", "energy_above_hull_meV_per_atom": 83, "magnetic_order": "antiferromagnetic", "kind_of_order_is_decided_in_this_method": false}, "notes_on_the_results": {"notes": ["In the calculated order, spins are parallel out to 3.50 Å, and opposed in all of the Ni–Ni pairs at 3.58 Å and in none at 4.08 Å. The real crystal's pattern can be another.", "Spin–orbit coupling is added to the collinear state by second variation. In r²SCAN the spin moments within atomic spheres are Ni ±0.46 μB.", "The easiest direction comes out as a. Spins along b cost 0.0179 meV per magnetic atom more, and along c, the hardest, 0.0565. The barrier between the first two is K = 0.131 MJ/m³, to within about 0.067 from the k-points and how they are summed. K is too near its error, so which direction is easier isn't settled.", "In meV per magnetic atom, the energy along b less that along a is made of +0.0134 from spin–orbit coupling in second variation with smearing, +0.0051 from removing the smearing and −0.0005 from the dipolar fields between the atoms (without a sample's shape). Half the change in each element's spin–orbit energy is Ni +0.0035, Cu +0.0084. That splits what two elements cause together equally between them, and would add up to the first part if second order were exact.", "Orbital moments are means over a site's atoms, projected on orthogonalised (Löwdin) atomic orbitals, in second variation, and positive where parallel to the atom's spin.", "The dipolar part is summed over the spin density of the run without spin–orbit coupling. It leaves out each atom's field on itself, taking an atom to be all the points that lie nearest to it.", "In its projected form, r²SCAN sees the spin density only along the direction that is being tested, so a tilt of the spins away from that direction has no exchange field.", "The finest k-mesh has 4,096 points. The directions' energies are summed on it by tetrahedra, which have no smearing but converge more slowly with the k-mesh. The density, the spin and orbital moments and the elements' shares have a Gaussian smearing of 0.1 eV. The PAW data and the cutoff, of 528 eV, are the defaults of the DFT code.", "The remaining notes are on the crystal's structure and ground state.", "Another structure of this formula, one from the Materials Project in space group R-3m, lies 44 meV per atom below the crystal.", "The magnetic order is undecided, since the lowest states are too close to rank with confidence. DFT often gives a metal weak moments that the real one lacks, so this one's may not be real."]}, "run_times": {"this_property": ["r²SCAN single point (8 atoms, 512 k-points, spin-polarised): 22 s on 4 vCPUs (Intel Xeon).", "NumPy and SciPy, dipolar sum over the spin density: 3 s on 4 vCPUs (Intel Xeon).", "r²SCAN single point with force-theorem magnetic anisotropy, continued from the converged state (8 atoms, 512 k-points, 4,096-point k-mesh for the non-self-consistent bands, spin-polarised): 5.3 min on 4 vCPUs (Intel Xeon).", "Together these used 23 vCPU-minutes."]}}